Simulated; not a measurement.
{"formula": "VNi8B2", "space_group": "C2/m", "property": "optical response and colour of a metal", "method": {"name": "r²SCAN", "program": "dft", "known_error": "In our tests on 21 metals, its reflectance near 633 nm missed the measured one by 4 percentage points in the median, but by 19 to 28 in copper, TiN and AuAl₂, and in an earlier test by 38 in VN."}, "notes": ["The spectrum is that of independent particles, without local fields or spin–orbit coupling. The free electrons' damping isn't calculated, but taken as 0.1 eV. The transitions between bands are smeared by 0.1 eV, and their lifetimes, which would smooth peaks and dips, are left out.", "A reflectance is a flat surface's at normal incidence, and the colour is that of its mirror reflection in daylight. They and ε are means over polarisations. The film is free-standing and has that mean ε, and the sunlight is AM1.5G. The sphere is far smaller than the wavelength, and a value for a range is a mean over photon energy.", "The lowest plasmon is taken as the first energy at which ε₁ rises through zero with an ε₂ under 2, or under 5 if that zero is sharp. The strongest peak of energy loss can lie far higher. Over 8 eV ε₁ often grazes zero, so the plasmon can be many eV wide, and another zero could have counted. Its energy hasn't been tested against measurement."], "structure": {"cell": {"a": 6.357, "b": 9.31, "c": 3.794, "beta": 104.31}, "sites": [["V", "2a", 0, 0, 0], ["Ni", "4g", 0, 0.2507, 0], ["Ni", "4i", 0.388, 0, 0.1972], ["Ni", "8j", 0.196, 0.1304, 0.5843], ["B", "4h", 0, 0.3191, 0.5]], "relaxed_in": "r²SCAN", "starting_structure": "a calculated one from the Alexandria database"}, "values": {"unscreened_plasma_energy_of_free_electrons_eV": 3.21, "least_unscreened_plasma_energy_over_polarisations_eV": 2.86, "polarisation_of_plasmon_and_onset": "in the direction in which the crystal conducts best", "lowest_plasmon_eV": 14.3, "interband_onset_eV": null, "reflectance_percent": {"450 nm": 60, "550 nm": 64, "633 nm": 66, "650 nm": 66}, "permittivity_at_633_nm": {"ε1": -8.2, "ε2": 32}, "interband_ε2": {"0.5 eV": 72, "0.75 eV": 53, "1 eV": 52, "1.25 eV": 47, "1.5 eV": 40, "2 eV": 31, "3 eV": 14, "5 eV": 7.8}, "plasmonic_quality_−ε1/ε2_at_633_nm": 0.25, "colour_CIELAB": {"L*": 84, "a*": 0, "b*": 3, "C*": 3}, "sunlight_absorbed_by_an_opaque_piece_percent": 36, "daylight_through_a_10_nm_film_percent": 16, "width_of_hyperbolic_range_eV": 0.0, "absorption_of_a_small_sphere_in_water_um2_per_um3": {"400 to 700 nm": 13, "700 to 1350 nm": 3.2}, "mean_interband_ε2_from_800_to_2500_nm": 51}, "ground_state": {"method": "r²SCAN", "program": "dft", "energy_above_hull_meV_per_atom": 85, "magnetic_order": "none"}, "notes_on_the_results": {"notes": ["The free electrons' plasma energy is 3.21 eV (3.5 at 23° from c, 3.2 along b and 2.9 at 37° from a). The plasmon is given for light polarised in the direction in which the crystal conducts best. That polarisation's ε₁ first rises through zero at 0.67 eV, but with an ε₂ of 64 that is too damped to count as a plasmon. The lowest zero that is sharp, or has little loss, is the plasmon at 14.30 eV.", "For light polarised in the direction in which the crystal conducts best, the ε₂ of the transitions between bands is already over 1 at 0.3 eV, the lowest energy that is looked at, so no onset is given. A clear window, in which it stays under 1 just above the plasmon, is looked for only where the plasmon lies under 5 eV.", "At 633 nm, depending on the polarisation, the reflectance runs from 64 to 67%, a contrast of 4 points by the unrounded values.", "The absorption of a small sphere of it in water has no strong, clear peak between 0.5 and 5 eV, but rises to 69 μm² per μm³ by 5 eV. The sphere's plasmon needs ε₁ near −3.5 and a small ε₂.", "From 1.08 eV to 1.65 eV, ε₁ is negative for one polarisation and positive for another, and that is the widest of several such stretches. But to count as hyperbolic it has to be larger in size than ε₂ in both, and no such range is 0.05 eV wide. Within that stretch it comes nearest at 1.24 eV, where ε is −5.7 + 45i at 13° from c and 12 + 52i at 27° from a."]}, "run_times": {"this_property": ["r²SCAN single point with independent-particle optics (11 atoms, 588 k-points, 294-point k-mesh for the optics, 166 bands, k·p interpolation between the k-points): 70 s on 16 vCPUs (AMD EPYC)."]}}